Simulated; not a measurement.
{"formula": "HfTiF6", "space_group": "R-3m", "property": "surface energy and band edges", "of": {"face": "(1 1 -2 6)", "termination": "F (out of HfTiF4), with half a plane of F at 0.89 Å, HfTiF3 (out of HfTiF4) at 1.80 Å and 2 F at 2.71 Å beneath it as cut"}, "method": {"name": "r²SCAN+U (U = 1.4 eV on Ti) on a slab", "program": "dft"}, "notes": ["The cut isn't flat, but goes round some atoms.", "The cut breaks 7.9 Ti–F (2.12 Å) bonds per nm², for the two new faces together.", "In the slab, the orbitals that have a U started from the crystal's own filling. The free atoms were slightly shaken. The outer ions' other fillings weren't searched, and one may lie lower.", "The slab is bare and stoichiometric. A learned potential (PET-OMat) chose its cut and starting positions, from which r²SCAN+U relaxed it.", "The values leave out spin–orbit coupling.", "The remaining notes are on the crystal's structure and ground state.", "In our tests on five chlorides and bromides, the gap in r²SCAN with a U was up to 1.5 eV too narrow. We have tested no fluoride, whose gap may be several eV too narrow.", "r²SCAN+U can choose the wrong magnetic order, or give one to a crystal that really has none.", "With a U, an order of the d orbitals can distort a crystal far more than it really does."], "caution": "Some of these results are doubtful; see the notes after them.", "values": {"surface_energy_J_per_m2": null, "ionisation_energy_eV": null, "electron_affinity_eV": null}, "structure": {"cell": {"a": 5.86, "c": 14.165}, "sites": [["Hf", "3a", 0, 0, 0], ["Ti", "3b", 0, 0, 0.5], ["F", "18h", 0.1611, 0.8389, 0.0815]], "relaxed_in": "r²SCAN+U (U = 1.4 eV on Ti)", "starting_structure": "a calculated one from the Materials Cloud three-dimensional crystals database, as copied in the data set Massive Atomic Diversity", "slab": {"atoms": 96, "thickness_A": 11.0, "surface_cell": {"a": 10.15, "b": 15.43, "gamma": 77.3}}}, "ground_state": {"method": "r²SCAN+U", "program": "dft", "energy_above_hull_meV_per_atom": 33, "magnetic_order": "antiferromagnetic"}, "notes_on_the_results": {"notes": ["The slab, or the cell that it's set against, may not have kept the crystal's state of spins and orbitals. More than 3.5 Å below the face, neighbouring atoms move 1.2 Å against each other as the slab relaxes, so it may no longer be a piece of this crystal. So its figures are unreliable, and none is given as a value.", "The remaining notes are on the crystal's structure and ground state.", "The crystal's structure is within 0.1 Å of space group Fm-3m.", "The crystal's relaxation began in space group Fm-3m with 8 atoms in the primitive cell, and didn't keep that symmetry."], "on_the_method": {"known_error": "None applies, since it gives no value."}}, "run_times": {"this_property": ["The learned potential PET-OMat, first guess at the structure, which DFT may not use (16 atoms): 13 s on 4 vCPUs (AMD EPYC).", "The learned potential PET-OMat, screening and relaxations of candidate slabs, 3 runs (at most 96 atoms): from 74 s (1 face) to 8.4 min (13 faces) on 16 vCPUs (Intel Xeon), summing to 12 min.", "r²SCAN+U relaxation in a fixed cell, 7 runs (spin-polarised): from 18 s (16 atoms, 48 k-points, 5 steps) to 25 min (96 atoms, 4 k-points, cell with vacuum, 25 steps) on 16 vCPUs, summing to 50 min.", "r²SCAN+U single point, 3 runs (16 atoms, spin-polarised): from 23 s (36 k-points) to 25 s (56 k-points) on 4 vCPUs (AMD EPYC), summing to 73 s.", "r²SCAN+U single point, 5 runs (spin-polarised, cell with vacuum): from 38 s (48 atoms, 8 k-points) to 3.9 min (96 atoms, 4 k-points) on 16 vCPUs, summing to 7.7 min.", "r²SCAN+U single point with band energies (80 atoms, 8 k-points, bands at 22 k-points, spin-polarised, cell with vacuum): 5.6 min on 16 vCPUs (Intel Xeon).", "r²SCAN+U single point with band energies (16 atoms, 24 k-points, bands at 1 k-point, spin-polarised): 14 s on 4 vCPUs (AMD EPYC).", "HSE06 single point with band energies (16 atoms, 24 k-points, bands at 2 k-points, spin-polarised): 79 s on 16 vCPUs (Intel Xeon).", "HSE06 single point, with its SCF unconverged (48 atoms, 6 k-points, spin-polarised, cell with vacuum): 23 min on 16 vCPUs (Intel Xeon).", "HSE06 single point, unfinished (48 atoms, 6 k-points, spin-polarised, cell with vacuum): 20 h on 16 vCPUs (Intel Xeon).", "Together these used 347 vCPU-hours.", "These runs were for 3 cuts of its faces together."]}}